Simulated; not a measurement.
{"formula": "CaGeF4", "space_group": "Amm2", "property": "refractive index and optical absorption", "method": {"name": "r²SCAN by independent particles, moved to HSE06's gap, without excitons, local fields, phonons or spin–orbit coupling", "program": "dft", "known_error": "In our tests on 54 crystals with direct gaps over 1.2 eV, it missed the refractive index measured below the gap by 3% on average, while Abbe numbers were about a quarter too high, and absorption near the edge was often only half the measured."}, "notes": ["The onsets rest on HSE06's gap, which is too narrow in such halides, and leave out excitons, which lower a real edge and so take back part of that error. In our tests on five, that gap lay from 1.5 eV under the measured edge of absorption to 0.3 above it.", "Coordinates of k are in the reciprocal axes of the conventional cell.", "The remaining notes are on the crystal's structure and ground state.", "The gap of a halide in r²SCAN is typically 25 to 35% too narrow, by our tests."], "values": {"refractive_index_at_long_wavelengths": 1.65, "electronic_permittivity": 2.71, "refractive_index_at_589_nm": 1.67, "refractive_index_at_589_nm_by_polarisation": {"along a": 1.68, "along b": 1.68, "along c": 1.65}, "birefringence_at_long_wavelengths": 0.03, "birefringence_at_589_nm": 0.029, "abbe_number": 39, "onset_of_direct_absorption_at_1_per_μm_eV": 6.03, "onset_above_band_gap_eV": 0.83, "onset_of_direct_absorption_at_10_per_μm_eV": 6.13, "direct_absorption_at_589_nm_per_μm": 0, "efficiency_of_an_ideal_solar_cell_0.5_μm_thick_by_direct_absorption_percent": 0.0}, "structure": {"cell": {"a": 5.389, "b": 5.519, "c": 5.682}, "sites": [["Ca", "2a", 0, 0, 0], ["Ge", "2b", 0.5, 0, 0.4354], ["F", "8f", 0.2461, 0.2309, 0.2675]], "relaxed_in": "r²SCAN", "starting_structure": "a calculated one from the Alexandria database"}, "ground_state": {"method": "r²SCAN", "program": "dft", "energy_above_hull_meV_per_atom": 149, "magnetic_order": "none"}, "notes_on_the_results": {"notes": ["Every transition is moved up by 0.97 eV, which makes the least direct gap 6.03 eV, as in HSE06. The band gap in HSE06 is 5.19 eV, and without phonons nothing is absorbed between the two.", "The transition across r²SCAN's least direct gap, at the zone-boundary point k = (0, 0.5, 0.5), is allowed: its Kane energy 2|p|²/m is 1.56 eV, as a mean over polarisations (0.00 along a, 2.2 along b and 2.5 along c).", "Some polarisation reaches 1 per μm at 6.03 eV, and at 6.25 eV all of them do, a spread of 0.22 eV. By axis, it is first reached at 6.25 eV along a, 6.03 eV along b and 6.03 eV along c.", "Up to 13 eV, the mean ε₂, smoothed by 0.1 eV, has peaks of 3.9 at 6.4 eV, 2.8 at 8.5 eV and 3.2 at 11.2 eV."]}, "run_times": {"this_property": ["HSE06 single point with band energies (6 atoms, 64 k-points, bands at 1 k-point): 7 s on 16 vCPUs (AMD EPYC).", "r²SCAN single point with independent-particle optics (6 atoms, 192 k-points, 48-point k-mesh for the optics, 50 bands, k·p interpolation between the k-points): 21 s on 4 vCPUs (AMD EPYC).", "r²SCAN single point with independent-particle optics (6 atoms, 192 k-points, 1 k-point for the optics, 18 empty bands): 8 s on 4 vCPUs (AMD EPYC).", "Together these used 3.8 vCPU-minutes."]}}